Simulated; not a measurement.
{"material": "Cr(110) on MoN(10−10) (δ-MoN structure)", "family": "metal films on ceramics with which they would react", "design": {"metal": "Cr(110)", "substrate": "MoN(10-10)"}, "interface": "Cr(110) on MoN(10−10) (δ-MoN structure)", "metal_structure": "bcc", "model": "A clean film on a clean face, at 0 K. It is strained to a common cell with at least six of its atoms to a layer, and never to a smaller one or a multiple of that, even where the two lattices match, so it usually meets the face at many different sites. The work of adhesion is the work to part them, or twice the metal's surface energy if that is less. The contact angle follows from it by the Young–Dupré equation.", "method": "r²SCAN+rVV10 with PAW at 450 eV, in our DFT code. The learned potential PET-MAD searched for the face's reconstruction and the film's placing, and DFT relaxed the lowest that it found, with the ceramic's lower half held and the film's outer layers rigid. There is no dipole correction. Each material's crystal and surface energy, and an insulator's band edges, were calculated once beforehand, and aren't among this design's timed runs.", "check_against_measurements": {"summary": "This method failed its check. On 45 pairs that would react, changes in the work of adhesion were 1.3 J/m² from those of liquid drops, mostly read at second hand, where 0.45 was allowed and predicting none gives 0.94. Under half of the large changes had the right sign. The drops' works were divided by 0.78, for temperature. A real drop lies on the products of its reaction, while this film lies on the unreacted crystal. The angle was not scored, and the height and any barrier are unchecked.", "properties": {}}, "warnings": ["This method makes chromium far too magnetic, with 2.4 to 2.8 μB inside test films and a lattice constant of 2.945 Å in our DFT code, and 2.7 μB and 2.950 Å for the crystal in VASP, against a measured 0.62 μB and 2.884 Å (as quoted by Harris-Lee et al. 2021, arXiv:2103.02532). Held nonmagnetic, in cells of other strains, its surface energy was a quarter higher, and its work to part about 0.1 J/m² higher on three oxides and 1.0 higher on one nitride. So its values needn't be real chromium's.", "The pair was screened for reactions by a potential with no spin, which can miss this metal's."], "work_of_adhesion_J_per_m2": 3.83, "work_to_part_J_per_m2": 3.83, "work_to_part_before_sides_relax_J_per_m2": 4.42, "work_to_part_by_PET_MAD_J_per_m2": 4.02, "given_back_as_sides_relax_J_per_m2": {"film": 0.04, "ceramic": 0.55}, "contact_angle_degrees": 77, "metal_surface_energy_J_per_m2": 3.13, "ceramic_surface_energy_mean_of_both_faces_J_per_m2": 2.47, "first_layer_above_highest_ceramic_atom_angstrom": 1.47, "first_layer_to_nearest_ceramic_atom": {"Cr–N": {"least_angstrom": 1.86, "mean_angstrom": 2.16, "film_atoms": 16, "film_atoms_near_the_least": 13, "near_means_within_angstrom": 0.35}, "Cr–Mo": {"least_angstrom": 2.62, "mean_angstrom": 2.82, "film_atoms": 16, "film_atoms_near_the_least": 12, "near_means_within_angstrom": 0.35}}, "in_the_top_angstrom_of_a_cell_of_the_bare_face": "3 N and 4 Mo", "area_angstrom2": 96.7, "film_principal_strains": [0.0138, -0.0283], "angle_as_laid_between_film_shortest_in_plane_bond_and_face_shortest_repeat_degrees": 34.1, "k_mesh": [5, 2, 1], "crystals": ["MoN is indexed in P63mc, with a = 5.723 Å, c = 5.630 Å, as DFT relaxed it. It started from the Crystallography Open Database's entry 1532798, which PET-MAD relaxed first."], "structure_relaxed_by_PET_MAD": {"cell_angstrom": [[-5.723, 0.0, 0.0], [0.0, -16.89, 0.0], [0.0, 0.0, 27.388]], "elements": ["N", "N", "N", "N", "N", "N", "Mo", "Mo", "Mo", "Mo", "Mo", "Mo", "Mo", "Mo", "Mo", "Mo", "Mo", "Mo", "N", "N", "N", "N", "N", "N", "N", "N", "N", "N", "N", "N", "Mo", "Mo", "Mo", "Mo", "Mo", "Mo", "Mo", "Mo", "Mo", "Mo", "Mo", "Mo", "N", "N", "N", "N", "N", "N", "N", "N", "N", "N", "N", "N", "Mo", "Mo", "Mo", "Mo", "Mo", "Mo", "Mo", "Mo", "Mo", "Mo", "Mo", "Mo", "N", "N", "N", "N", "N", "N", "N", "N", "N", "N", "N", "N", "Mo", "Mo", "Mo", "Mo", "Mo", "Mo", "Mo", "Mo", "Mo", "Mo", "Mo", "Mo", "N", "N", "N", "N", "N", "N", "Cr", "Cr", "Cr", "Cr", "Cr", "Cr", "Cr", "Cr", "Cr", "Cr", "Cr", "Cr", "Cr", "Cr", "Cr", "Cr", "Cr", "Cr", "Cr", "Cr", "Cr", "Cr", "Cr", "Cr", "Cr", "Cr", "Cr", "Cr", "Cr", "Cr", "Cr", "Cr", "Cr", "Cr", "Cr", "Cr", "Cr", "Cr", "Cr", "Cr", "Cr", "Cr", "Cr", "Cr", "Cr", "Cr", "Cr", "Cr", "Cr", "Cr", "Cr", "Cr", "Cr", "Cr", "Cr", "Cr", "Cr", "Cr", "Cr", "Cr", "Cr", "Cr", "Cr", "Cr"], "positions_angstrom": [[-4.288, -7.074, 5.59], [-4.288, -1.444, 5.59], [-4.288, -12.704, 5.59], [-1.424, -7.064, 5.5], [-1.424, -1.434, 5.5], [-1.424, -12.694, 5.5], [-2.812, -8.435, 6.243], [-2.812, -2.805, 6.243], [-2.812, -14.065, 6.243], [-0.028, -5.687, 6.238], [-0.028, -0.058, 6.238], [-0.028, -11.317, 6.238], [-0.038, -8.437, 6.262], [-0.038, -2.807, 6.262], [-0.038, -14.067, 6.262], [-2.816, -11.312, 6.24], [-2.816, -5.682, 6.24], [-2.816, -0.052, 6.24], [-1.422, -9.876, 5.604], [-1.422, -4.246, 5.604], [-1.422, -15.506, 5.604], [-4.288, -9.869, 6.772], [-4.288, -4.239, 6.772], [-4.288, -15.499, 6.772], [-0.004, -7.012, 7.83], [-0.004, -1.382, 7.83], [-0.004, -12.642, 7.83], [-2.849, -7.098, 7.829], [-2.849, -1.468, 7.829], [-2.849, -12.728, 7.829], [-4.236, -11.251, 8.526], [-4.236, -5.621, 8.526], [-4.236, -16.881, 8.526], [-1.493, -11.239, 8.553], [-1.493, -5.609, 8.553], [-1.493, -16.869, 8.553], [-4.334, -8.477, 8.55], [-4.334, -2.847, 8.55], [-4.334, -14.107, 8.55], [-1.375, -8.467, 8.59], [-1.375, -2.837, 8.59], [-1.375, -14.097, 8.59], [0.0, -9.984, 9.42], [0.0, -4.354, 9.42], [0.0, -15.614, 9.42], [-2.862, -9.806, 9.421], [-2.862, -4.176, 9.421], [-2.862, -15.436, 9.421], [-1.43, -7.113, 10.273], [-1.426, -1.436, 10.26], [-1.425, -12.718, 10.281], [-4.301, -7.008, 10.242], [-4.299, -1.328, 10.248], [-4.301, -12.619, 10.26], [-5.627, -8.447, 11.125], [-5.636, -2.823, 11.045], [-5.624, -14.115, 11.078], [-2.786, -5.645, 11.117], [-2.751, 0.012, 11.132], [-2.77, -11.238, 11.14], [-2.975, -8.443, 11.161], [-2.95, -2.784, 11.123], [-2.959, -14.087, 11.156], [-0.091, -11.29, 11.141], [-0.084, -5.692, 11.109], [-0.093, -0.069, 11.191], [-4.3, -9.89, 11.978], [-4.297, -4.279, 11.819], [-4.294, -15.558, 11.984], [-1.428, -9.776, 11.981], [-1.428, -4.161, 11.817], [-1.422, -15.442, 11.974], [-2.854, -7.056, 12.744], [-2.894, -1.345, 12.74], [-2.87, -12.654, 12.684], [0.0, -6.958, 14.484], [-0.022, -1.458, 14.491], [-0.011, -12.65, 14.011], [-1.474, -11.267, 13.532], [-1.415, -5.617, 13.47], [-1.437, -16.927, 13.62], [-4.273, -11.292, 13.555], [-4.332, -5.638, 13.472], [-4.346, -16.944, 13.666], [-1.399, -8.356, 13.634], [-1.409, -2.765, 13.448], [-1.457, -14.015, 13.532], [-4.301, -8.374, 13.607], [-4.328, -2.784, 13.458], [-4.272, -14.035, 13.524], [-2.862, -9.808, 14.431], [-2.87, -4.196, 13.989], [-2.878, -15.482, 14.43], [-0.008, -9.882, 14.523], [-0.01, -4.201, 14.076], [-0.014, -15.413, 14.525], [-5.739, -25.313, 15.971], [-5.731, -21.1, 15.902], [-5.724, -16.874, 15.972], [-5.719, -29.534, 15.876], [-8.588, -25.295, 15.964], [-8.592, -21.087, 15.831], [-8.596, -16.894, 15.972], [-8.588, -29.542, 15.833], [-7.181, -27.388, 15.952], [-7.136, -23.305, 15.967], [-7.137, -18.875, 15.955], [-7.187, -14.804, 15.924], [-4.296, -27.381, 15.936], [-4.327, -23.317, 15.959], [-4.325, -18.885, 15.962], [-4.292, -14.795, 15.951], [-5.731, -27.439, 17.877], [-5.731, -23.209, 17.888], [-5.734, -18.987, 17.885], [-5.733, -14.756, 17.875], [-8.592, -27.432, 17.89], [-8.592, -23.194, 17.861], [-8.596, -18.999, 17.864], [-8.594, -14.763, 17.891], [-7.16, -25.329, 17.894], [-7.167, -21.095, 17.845], [-7.167, -16.864, 17.899], [-7.174, -29.548, 17.836], [-4.297, -25.33, 17.899], [-4.296, -21.099, 17.846], [-4.303, -16.866, 17.894], [-4.284, -29.538, 17.842], [-5.733, -25.32, 19.806], [-5.733, -21.097, 19.806], [-5.733, -16.875, 19.806], [-5.733, -29.542, 19.806], [-8.595, -25.32, 19.806], [-8.595, -21.097, 19.806], [-8.595, -16.875, 19.806], [-8.595, -29.542, 19.806], [-7.164, -27.431, 19.806], [-7.164, -23.208, 19.806], [-7.164, -18.986, 19.806], [-7.164, -14.764, 19.806], [-4.302, -27.431, 19.806], [-4.302, -23.208, 19.806], [-4.302, -18.986, 19.806], [-4.302, -14.764, 19.806], [-5.733, -27.431, 21.888], [-5.733, -23.208, 21.888], [-5.733, -18.986, 21.888], [-5.733, -14.764, 21.888], [-8.595, -27.431, 21.888], [-8.595, -23.208, 21.888], [-8.595, -18.986, 21.888], [-8.595, -14.764, 21.888], [-7.164, -25.32, 21.888], [-7.164, -21.097, 21.888], [-7.164, -16.875, 21.888], [-7.164, -29.542, 21.888], [-4.302, -25.32, 21.888], [-4.302, -21.097, 21.888], [-4.302, -16.875, 21.888], [-4.302, -29.542, 21.888]]}, "structure_relaxed_by_DFT": {"cell_angstrom": [[-5.723, 0.0, 0.0], [0.0, -16.89, 0.0], [0.0, 0.0, 27.388]], "elements": ["N", "N", "N", "N", "N", "N", "Mo", "Mo", "Mo", "Mo", "Mo", "Mo", "Mo", "Mo", "Mo", "Mo", "Mo", "Mo", "N", "N", "N", "N", "N", "N", "N", "N", "N", "N", "N", "N", "Mo", "Mo", "Mo", "Mo", "Mo", "Mo", "Mo", "Mo", "Mo", "Mo", "Mo", "Mo", "N", "N", "N", "N", "N", "N", "N", "N", "N", "N", "N", "N", "Mo", "Mo", "Mo", "Mo", "Mo", "Mo", "Mo", "Mo", "Mo", "Mo", "Mo", "Mo", "N", "N", "N", "N", "N", "N", "N", "N", "N", "N", "N", "N", "Mo", "Mo", "Mo", "Mo", "Mo", "Mo", "Mo", "Mo", "Mo", "Mo", "Mo", "Mo", "N", "N", "N", "N", "N", "N", "Cr", "Cr", "Cr", "Cr", "Cr", "Cr", "Cr", "Cr", "Cr", "Cr", "Cr", "Cr", "Cr", "Cr", "Cr", "Cr", "Cr", "Cr", "Cr", "Cr", "Cr", "Cr", "Cr", "Cr", "Cr", "Cr", "Cr", "Cr", "Cr", "Cr", "Cr", "Cr", "Cr", "Cr", "Cr", "Cr", "Cr", "Cr", "Cr", "Cr", "Cr", "Cr", "Cr", "Cr", "Cr", "Cr", "Cr", "Cr", "Cr", "Cr", "Cr", "Cr", "Cr", "Cr", "Cr", "Cr", "Cr", "Cr", "Cr", "Cr", "Cr", "Cr", "Cr", "Cr"], "positions_angstrom": [[-4.288, -7.074, 5.59], [-4.288, -1.444, 5.59], [-4.288, -12.704, 5.59], [-1.424, -7.064, 5.5], [-1.424, -1.434, 5.5], [-1.424, -12.694, 5.5], [-2.812, -8.435, 6.243], [-2.812, -2.805, 6.243], [-2.812, -14.065, 6.243], [-0.028, -5.687, 6.238], [-0.028, -0.058, 6.238], [-0.028, -11.317, 6.238], [-0.038, -8.437, 6.262], [-0.038, -2.807, 6.262], [-0.038, -14.067, 6.262], [-2.816, -11.312, 6.24], [-2.816, -5.682, 6.24], [-2.816, -0.052, 6.24], [-1.422, -9.876, 5.604], [-1.422, -4.246, 5.604], [-1.422, -15.506, 5.604], [-4.288, -9.869, 6.772], [-4.288, -4.239, 6.772], [-4.288, -15.499, 6.772], [-0.004, -7.012, 7.83], [-0.004, -1.382, 7.83], [-0.004, -12.642, 7.83], [-2.849, -7.098, 7.829], [-2.849, -1.468, 7.829], [-2.849, -12.728, 7.829], [-4.236, -11.251, 8.526], [-4.236, -5.621, 8.526], [-4.236, -16.881, 8.526], [-1.493, -11.239, 8.553], [-1.493, -5.609, 8.553], [-1.493, -16.869, 8.553], [-4.334, -8.477, 8.55], [-4.334, -2.847, 8.55], [-4.334, -14.107, 8.55], [-1.375, -8.467, 8.59], [-1.375, -2.837, 8.59], [-1.375, -14.097, 8.59], [0.0, -9.984, 9.42], [0.0, -4.354, 9.42], [0.0, -15.614, 9.42], [-2.862, -9.806, 9.421], [-2.862, -4.176, 9.421], [-2.862, -15.436, 9.421], [-1.434, -7.093, 10.262], [-1.425, -1.419, 10.237], [-1.425, -12.705, 10.286], [-4.3, -7.026, 10.214], [-4.294, -1.345, 10.227], [-4.299, -12.64, 10.252], [-5.642, -8.46, 11.065], [-5.674, -2.827, 11.02], [-5.65, -14.124, 11.052], [-2.835, -5.652, 11.088], [-2.761, 0.002, 11.087], [-2.805, -11.258, 11.161], [-2.95, -8.457, 11.105], [-2.906, -2.801, 11.069], [-2.925, -14.095, 11.157], [-0.078, -11.292, 11.106], [-0.061, -5.691, 11.078], [-0.092, -0.063, 11.143], [-4.308, -9.862, 11.942], [-4.298, -4.251, 11.782], [-4.294, -15.571, 11.941], [-1.427, -9.778, 11.938], [-1.433, -4.197, 11.781], [-1.419, -15.473, 11.945], [-2.874, -7.036, 12.73], [-2.886, -1.373, 12.713], [-2.871, -12.661, 12.718], [-0.003, -6.982, 14.39], [-0.048, -1.442, 14.4], [-0.014, -12.66, 13.964], [-1.439, -11.243, 13.474], [-1.418, -5.616, 13.388], [-1.453, -16.934, 13.549], [-4.307, -11.262, 13.479], [-4.341, -5.616, 13.384], [-4.329, -16.956, 13.616], [-1.417, -8.362, 13.561], [-1.414, -2.792, 13.36], [-1.433, -14.059, 13.466], [-4.302, -8.374, 13.543], [-4.36, -2.769, 13.369], [-4.301, -14.068, 13.462], [-2.86, -9.739, 14.364], [-2.885, -4.188, 13.956], [-2.878, -15.544, 14.37], [-0.013, -9.862, 14.486], [-0.017, -4.204, 14.061], [-0.016, -15.454, 14.486], [-5.742, -25.328, 15.983], [-5.736, -21.104, 15.925], [-5.735, -16.872, 15.986], [-5.739, -29.544, 15.861], [-8.596, -25.325, 15.98], [-8.596, -21.1, 15.822], [-8.601, -16.875, 15.985], [-8.6, -29.545, 15.82], [-7.19, -27.399, 16.005], [-7.169, -23.316, 15.987], [-7.159, -18.878, 15.973], [-7.193, -14.813, 15.984], [-4.292, -27.387, 15.988], [-4.313, -23.324, 15.98], [-4.304, -18.893, 15.983], [-4.288, -14.8, 15.998], [-5.738, -27.444, 18.044], [-5.738, -23.212, 18.056], [-5.738, -18.988, 18.054], [-5.739, -14.754, 18.043], [-8.601, -27.445, 18.057], [-8.6, -23.21, 18.038], [-8.6, -18.991, 18.036], [-8.599, -14.754, 18.057], [-7.167, -25.333, 18.062], [-7.173, -21.099, 18.019], [-7.168, -16.867, 18.062], [-7.172, -29.546, 18.013], [-4.309, -25.333, 18.062], [-4.302, -21.101, 18.018], [-4.309, -16.867, 18.061], [-4.304, -29.543, 18.012], [-5.738, -25.322, 20.132], [-5.738, -21.1, 20.132], [-5.738, -16.877, 20.132], [-5.738, -29.544, 20.132], [-8.6, -25.322, 20.132], [-8.6, -21.1, 20.132], [-8.6, -16.877, 20.132], [-8.6, -29.544, 20.132], [-7.169, -27.433, 20.132], [-7.169, -23.211, 20.132], [-7.169, -18.989, 20.132], [-7.169, -14.766, 20.132], [-4.307, -27.433, 20.132], [-4.307, -23.211, 20.132], [-4.307, -18.989, 20.132], [-4.307, -14.766, 20.132], [-5.738, -27.433, 22.215], [-5.738, -23.211, 22.215], [-5.738, -18.989, 22.215], [-5.738, -14.766, 22.215], [-8.6, -27.433, 22.215], [-8.6, -23.211, 22.215], [-8.6, -18.989, 22.215], [-8.6, -14.766, 22.215], [-7.169, -25.322, 22.215], [-7.169, -21.1, 22.215], [-7.169, -16.877, 22.215], [-7.169, -29.544, 22.215], [-4.307, -25.322, 22.215], [-4.307, -21.1, 22.215], [-4.307, -16.877, 22.215], [-4.307, -29.544, 22.215]]}, "notes_on_the_results": {"warnings": ["The ceramic's top, from which the height is taken, is at its highest N, and 0.31 Å above the bare face's. Of the atoms in its outer 1 Å, 6 of 9 N have risen by 0.28 to 0.33 Å, 4 of 12 Mo have risen by 0.11 to 0.17 Å and 3 of 9 N have sunk by 0.10 to 0.13 Å. The rest have kept their heights within 0.1 Å.", "By PET-MAD's energies of known phases, these two would react, by 0.07 eV an atom. This is their contact before any new phase has grown."]}, "run_times": ["search of a film's placings with PET-MAD (160 atoms): 106 s on 16 vCPUs (Intel Xeon).", "r²SCAN+rVV10 relaxation of a slab in our DFT code (160 atoms): 928 s on 60 vCPUs (Intel Xeon).", "r²SCAN+rVV10 relaxation of a slab in our DFT code, 6 runs (64 to 96 atoms): 94 to 3,659 s each on 16 vCPUs (Intel Xeon)."]}